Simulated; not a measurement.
{"formula": "SrZnBiSb", "space_group": "I4/mmm", "property": "relaxed structure and formation energy", "method": {"name": "r²SCAN+rVV10", "program": "dft"}, "notes": ["A learned potential took the relaxation's first steps, and DFT finished it. No distortion of lower symmetry was looked for, except any that an order of spins or orbitals brings, so the crystal may be unstable against one.", "The hull is built from a list of measured and predicted phases of these elements, in the same method. Most of those were relaxed by a learned potential and then loosely by DFT, which in a few left the potential's cell as it was.", "Without spin–orbit coupling, which lowers free atoms of Tl, Pb, Bi and Po, the cohesive energy is too high.", "The states at the Fermi level are averaged over about 0.1 eV.", "Our list of phases has no other structure of this formula, so none was compared."], "structure": {"cell": {"a": 4.481, "c": 22.657}, "sites": [["Sr", "4e", 0, 0, 0.1202], ["Zn", "4d", 0, 0.5, 0.25], ["Bi", "4c", 0, 0.5, 0], ["Sb", "4e", 0, 0, 0.3216]], "relaxed_in": "r²SCAN+rVV10", "before_relaxation": {"source": "a calculated one, made by putting other elements into a structure from the Materials Project or the Crystallography Open Database and relaxing it with the learned potential PET-OMat", "space_group": "I4/mmm", "cell": {"a": 4.579, "c": 22.273}, "sites": [["Sr", "4e", 0, 0, 0.1239], ["Zn", "4d", 0, 0.5, 0.25], ["Bi", "4c", 0, 0.5, 0], ["Sb", "4e", 0, 0, 0.3221]]}}, "values": {"formation_energy_eV_per_atom": -0.64, "energy_above_hull_meV_per_atom": 4, "cohesive_energy_eV_per_atom": 2.88, "band_gap_eV": 0.0, "states_at_fermi_level_per_eV_per_atom": 0.13, "unenhanced_sommerfeld_coefficient_mJ_per_K2_per_mol_of_atoms": 0.31, "density_g_per_cm3": 7.06, "volume_Å3_per_atom": 28.43, "magnetic_order": "none", "formation_energy_with_spin_orbit_eV_per_atom": -0.642, "band_gap_with_spin_orbit_eV": 0.0, "states_at_fermi_level_with_spin_orbit_per_eV_per_atom": null, "dimensions_of_bonding": 3, "is_polar": false, "nearest_neighbours_Å": {"Zn–Sb": 2.77, "Bi–Bi": 3.17, "Sr–Sb": 3.43}, "neighbours": {"Sr": "4 Sb at 3.43 Å, 4 Bi at 3.53 Å and 4 Zn at 3.70 Å", "Zn": "4 Sb at 2.77 Å, 4 Zn at 3.17 Å and 4 Sr at 3.70 Å", "Bi": "4 Bi at 3.17 Å and 4 Sr at 3.53 Å", "Sb": "4 Zn at 2.77 Å and 4 Sr at 3.43 Å"}, "lowest_mixture_of_other_formulas": [{"formula": "Sr2ZnSb2", "space_group": "Ibam", "share_of_atoms": 0.58, "formation_energy_eV_per_atom": -1.017, "structure_is_by_analogy": true}, {"formula": "Bi", "share_of_atoms": 0.25}, {"formula": "Sr4Zn51", "space_group": "R-3", "share_of_atoms": 0.125, "formation_energy_eV_per_atom": -0.218, "structure_is_from": "the Materials Project"}, {"formula": "SrZn2Sb2", "space_group": "P-3m1", "share_of_atoms": 0.045, "formation_energy_eV_per_atom": -0.593, "structure_is_from": "the Materials Project"}], "energy_above_that_mixture_meV_per_atom": 4}, "notes_on_the_results": {"notes": ["The values with spin–orbit coupling rest on a further run, with no atom moved. All the others leave it out. Its states at the Fermi level have no value with spin–orbit coupling, since the further runs, on their own k-points, don't agree well enough with the ground state.", "The formation energy is relative to fcc Sr (ferromagnetic in r²SCAN+rVV10, unlike the real metal; the moments lower that metal by about 8 meV per Sr atom), hcp Zn, rhombohedral Bi and rhombohedral Sb.", "No moments survive from a start with parallel spins.", "It has no gap, as the valence and conduction bands overlap, by at least 0.22 eV.", "With spin–orbit coupling it has no gap, as the valence and conduction bands overlap by at least 0.23 eV. Without it there is none, as they overlap by at least 0.22 eV. The two overlaps come from different k-points, so a change in them needn't all be the coupling's."], "on_the_method": {"known_error": "On compounds with a large volume per atom in our tests, it missed measured formation enthalpies by 0.06 eV per atom and volumes by 1.7% on average. Its competing phases and elements may have used any of our builds. Put on one zero, their energies agreed within 0.13 meV per atom in nine of ten, but about one magnetic run in fifty ended in another state."}}, "run_times": {"relaxation_and_ground_state": ["r²SCAN+rVV10 single point, 4 runs (8 atoms): from 9 s (144 k-points, light settings) to 15 s (512 k-points) on 4 vCPUs (AMD EPYC), summing to 46 s.", "r²SCAN+rVV10 relaxation (8 atoms, 100 k-points, 6 steps): 16 s on 4 vCPUs (AMD EPYC).", "r²SCAN+rVV10 relaxation (8 atoms, 243 k-points, 6 steps): 9 s on 16 vCPUs (AMD EPYC).", "r²SCAN+rVV10 single point with band energies, 3 runs (8 atoms, 243 k-points): from 6 s (bands at 60 k-points) to 18 s (bands at 314 k-points) on 16 vCPUs (AMD EPYC), summing to 31 s.", "r²SCAN+rVV10 single point with band energies (8 atoms, 243 k-points, bands at 25 k-points): 11 s on 4 vCPUs (AMD EPYC).", "r²SCAN+rVV10 single point with density of states (8 atoms, 147 k-points, 1,176-point k-mesh for the density of states): 11 s on 16 vCPUs (AMD EPYC).", "r²SCAN+rVV10+SOC single point with density of states (8 atoms, 147 k-points, 1,176-point k-mesh for the density of states): 25 s on 16 vCPUs (AMD EPYC).", "r²SCAN+rVV10+SOC single point with band energies (8 atoms, 147 k-points, bands at 11 k-points): 12 s on 16 vCPUs (AMD EPYC).", "Together these used 28 vCPU-minutes."]}}